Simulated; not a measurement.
{"reaction": "Si(NHtBu)(OMe)3 → Si(OMe)3 + NHtBu", "what": "Loss of NHtBu from (tert-butylamino)trimethoxysilane as a radical, in the gas", "ligands": {"NHtBu": "tert-butylamido", "OMe": "methoxo"}, "about": "Each species is calculated as one uncharged molecule in vacuum, in its lowest form found, whatever its form in a real solid, liquid or vapour. Molecules are chosen to fill series, and some have never been made.", "series": ["Loss of NHtBu from M(NHtBu)(OMe)3 as a radical, in the gas", "Loss of X from Si(OMe)3X as a radical, in the gas", "Loss of NHtBu from Si(NHtBu)Z3 as a radical, in the gas"], "method": {"program": "The DFT code, in Gaussian basis sets, with all electrons and scalar relativity (X2C).", "structures": "Shapes, conformers and spins were searched with the learned potential OrbMol-v2. The lowest few of each spin were then relaxed in PBE0-D3(BJ), which also gave the harmonic vibrations. That used x2c-TZVPPall on C and H, and the energies' basis on other atoms.", "energies": "Single points on those structures, each with a search for lower electronic states, in x2c-TZVPPall (quadruple zeta from K on) with added diffuse functions, and with no counterpoise correction. Open shells are unrestricted, and so is a singlet where that lowers it. Each species has the spin that is lowest in ωB97M-V, which is the main method. ωB97M(2) is a double hybrid.", "CCSD(T)": "On restricted Hartree–Fock orbitals, in x2c-TZVPPall, plus MP2's change on going to x2c-QZVPPall with added diffuse functions. Hf to Hg instead have cc-pwCVTZ-PP and cc-pwCVQZ-PP, with core potentials. The valence is correlated, with any shells just under it, and the rest is frozen. It isn't extrapolated to a complete basis.", "thermal_terms": "An ideal gas at 1 bar, of rigid rotors with PBE0-D3(BJ)'s unscaled harmonic vibrations. The entropy of modes under about 100 cm⁻¹ is damped by Grimme's formula. Only one conformer counts, so entropies and free energies of floppy molecules are rough. All the methods share these terms, and the spin–orbit shift.", "charges_and_bond_orders": "Intrinsic charges and spin populations come from the DFT code's own form of intrinsic atomic orbitals, and bond orders are Wiberg–Mayer indices in similar orbitals.", "spin_orbit_coupling": "Only degenerate radicals' first-order lowering is counted, from their PBE0 orbitals, or for a free atom from the DFT code's built-in PBE atom."}, "check_against_measurements": "This reaction counts as unchecked, as the check had too few cases like it. On 36 measured main-group bond enthalpies (nearly all to H, halogens or alkyls, and none of them to Ga or In), ωB97M-V is off by a mean of 10 kJ/mol (3.1%), and passes the marks that were set beforehand.", "check_of_the_search": "Of 139 random reactions that were searched again, with 2.5 times the effort and other random starts, 0 of 263 species and 2 of 32 saddles came out over 4 kJ/mol lower. The largest fall in a barrier was 41 kJ/mol (13%). The reaction enthalpies moved by a mean of 0.1 kJ/mol (0.04%). That leaves out 1 whose repeat hadn't ended.", "products_less_reactants": {"enthalpy_at_298_K_kJ_per_mol": {"ωB97M-V": 468.8, "PBE0-D3(BJ)": 438.8, "r²SCAN-D4": 424.9, "ωB97M(2)": 464.7, "CCSD(T)": 462.1}, "agreement": "The 5 values agree on its sign. They span 44 kJ/mol, or 9% of ωB97M-V's.", "its_parts_kJ_per_mol": {"ωB97M-V electronic energy": 482.1, "spin–orbit shift": 0.0, "PBE0-D3(BJ) zero-point energy": -15.7, "heating to 298 K": 2.4}, "PBE0-D3(BJ)_entropy_at_298_K_J_per_mol_K": 205, "ωB97M-V_Gibbs_energy_at_1_bar_kJ_per_mol": {"298 K": 408, "500 K": 365, "700 K": 322}, "D3(BJ)_dispersion's_part_of_PBE0's_value_kJ_per_mol": 21.4}, "the_broken_bond_in_PBE0-D3(BJ)": {"ligand": "NHtBu", "distances_Å": {"Si–N": 1.695}, "bond_order": 0.87, "relaxed_force_constant_N_per_m": 455, "ligand's_intrinsic_charge_e": -0.35, "ligand's_Bader_charge_e": -0.76, "electronic_energy_to_part_the_unrelaxed_fragments_kJ_per_mol": 464, "their_relaxation_afterwards_kJ_per_mol": {"the rest": -5, "the ligand": -7}}, "ceilings_on_the_rate": {"method": "A rough ceiling, as no path was searched: the equilibrium constant, times the rate at which the two products would rejoin if every collision of hard spheres 5 Å across did so, and at most kT/h. A barrier to rejoining, a change of spin or the need to line up makes the real rate lower, perhaps by powers of ten. It's the forward rate alone, in the high-pressure limit, so a small molecule at a reactor's pressure can be far slower, and a surface far faster. The rates aren't checked against measurements, and an error of 10 kJ/mol changes one 8-fold at 300 °C. The methods share their entropies, whose error can be tenfold too, and isn't in the spread.", "200 °C": {"log10_of_the_rate_per_s": {"ωB97M-V": -31.1, "PBE0-D3(BJ)": -27.8, "r²SCAN-D4": -26.3, "ωB97M(2)": -30.7, "CCSD(T)": -30.4}, "spread_across_methods_in_powers_of_ten": 4.8, "in_ωB97M-V": {"set_by": "the products' parting", "ΔH_kJ_per_mol": 468, "log10_of_the_prefactor_of_exp(−ΔH/RT)_per_s": 20.5}}, "300 °C": {"log10_of_the_rate_per_s": {"ωB97M-V": -22.1, "PBE0-D3(BJ)": -19.3, "r²SCAN-D4": -18.1, "ωB97M(2)": -21.7, "CCSD(T)": -21.5}, "spread_across_methods_in_powers_of_ten": 4.0, "in_ωB97M-V": {"set_by": "the products' parting", "ΔH_kJ_per_mol": 467, "log10_of_the_prefactor_of_exp(−ΔH/RT)_per_s": 20.5}}, "400 °C": {"log10_of_the_rate_per_s": {"ωB97M-V": -15.7, "PBE0-D3(BJ)": -13.4, "r²SCAN-D4": -12.3, "ωB97M(2)": -15.4, "CCSD(T)": -15.2}, "spread_across_methods_in_powers_of_ten": 3.4, "in_ωB97M-V": {"set_by": "the products' parting", "ΔH_kJ_per_mol": 466, "log10_of_the_prefactor_of_exp(−ΔH/RT)_per_s": 20.4}}}, "species": [{"species": "Si(NHtBu)(OMe)3", "name": "(tert-butylamino)trimethoxysilane", "formula": "C7H19NO3Si", "spin": "singlet", "starts_relaxed": {"by the learned potential": 40, "by DFT, until clearly higher": 2}, "in_PBE0-D3(BJ)": {"bonds_to_the_centre": [{"ligand": "NHtBu", "count": 1, "distances_Å": {"Si–N": 1.695}, "bond_order": 0.87, "relaxed_force_constant_N_per_m": 455, "ligand's_intrinsic_charge_e": -0.35}, {"ligand": "OMe", "count": 3, "distances_Å": {"Si–O": 1.63}, "bond_order": 0.75, "relaxed_force_constant_N_per_m": 480, "ligand's_intrinsic_charge_e": -0.46}], "angles_degrees": {"N–Si–O": [108, 110, 115], "O–Si–O": [106, 107, 112]}, "centre's_charge_e": {"intrinsic": 1.74, "Bader": 3.25}, "dipole_moment_D": 1.01, "highest_filled_level_eV": -6.86, "orbital_gap_eV": 6.61, "zero_point_energy_kJ_per_mol": 703.3, "entropy_at_298_K_J_per_mol_K": 554, "strongest_harmonic_infrared_bands_[cm⁻¹,km/mol]": [[830, 100], [844, 129], [1147, 567], [1217, 260], [3017, 126]], "atoms_Å": "Si 0.000 0.000 0.000; C 2.719 0.823 2.203; C 1.232 1.162 2.302; C 1.055 2.516 2.980; C 0.515 0.090 3.114; N 0.637 1.238 0.968; H 3.246 1.584 1.622; H 2.851 -0.138 1.703; H 3.181 0.770 3.192; H 1.496 2.512 3.979; H -0.004 2.764 3.068; H 1.545 3.304 2.402; H 0.623 -0.892 2.649; H 0.940 0.034 4.117; H -0.549 0.315 3.199; H 0.857 2.099 0.493; C -2.593 0.285 0.583; O -1.464 -0.546 0.463; H -3.389 -0.284 1.065; H -2.943 0.618 -0.399; H -2.374 1.168 1.193; C 0.892 1.004 -2.322; O -0.184 0.601 -1.511; H 1.722 0.292 -2.280; H 0.542 1.070 -3.353; H 1.269 1.990 -2.026; C 0.603 -2.577 -0.430; O 0.984 -1.301 0.039; H -0.267 -2.952 0.113; H 1.441 -3.258 -0.276; H 0.364 -2.554 -1.498"}}, {"species": "Si(OMe)3", "name": "trimethoxosilicon", "formula": "C3H9O3Si", "spin": "doublet", "⟨S²⟩_in_ωB97M-V": 0.751, "starts_relaxed": {"by the learned potential": 32, "by DFT, until clearly higher": 2}, "in_PBE0-D3(BJ)": {"bonds_to_the_centre": [{"ligand": "OMe", "count": 3, "distances_Å": {"Si–O": 1.635}, "bond_order": 0.82, "relaxed_force_constant_N_per_m": 456, "ligand's_intrinsic_charge_e": -0.45}], "angles_degrees": {"O–Si–O": [108]}, "centre's_charge_e": {"intrinsic": 1.34, "Bader": 2.45}, "centre's_intrinsic_spin_population": 0.73, "dipole_moment_D": 0.55, "highest_filled_level_eV": -5.62, "orbital_gap_eV": 3.81, "zero_point_energy_kJ_per_mol": 335.6, "entropy_at_298_K_J_per_mol_K": 427, "strongest_harmonic_infrared_bands_[cm⁻¹,km/mol]": [[823, 181], [1141, 726], [1209, 246], [3029, 204], [3098, 80]], "atoms_Å": "Si 0.000 0.000 0.000; C 1.445 -1.307 1.879; O 1.193 -0.985 0.527; H 1.682 -0.411 2.458; H 2.299 -1.983 1.908; H 0.588 -1.808 2.337; C 0.248 -0.805 -2.572; O 0.193 0.224 -1.608; H 0.373 -0.341 -3.551; H 1.093 -1.473 -2.386; H -0.674 -1.394 -2.581; C -0.594 2.602 0.453; O 0.165 1.447 0.743; H -0.453 2.915 -0.584; H -1.661 2.433 0.629; H -0.255 3.400 1.113"}}, {"species": "NHtBu", "name": "tert-butylaminyl radical", "formula": "C4H10N", "smiles": "CC(C)(C)[NH]", "spin": "doublet", "⟨S²⟩_in_ωB97M-V": 0.754}], "run_times": ["search over shapes, conformers and spins, with the learned potential OrbMol-v2, 3 runs (15 to 31 atoms): 38 to 218 s each on 4 vCPUs (AMD EPYC).", "PBE0-D3(BJ) relaxations and vibrations, in the DFT code (31 atoms): 194 s on 16 vCPUs (AMD EPYC).", "single points in four functionals, with PBE0's charges and bond orders, in the DFT code (31 atoms): 130 s on 16 vCPUs (AMD EPYC).", "PBE0-D3(BJ) relaxations and vibrations, in the DFT code (16 atoms): 60 s on 8 vCPUs (AMD EPYC).", "single points in four functionals, with PBE0's charges and bond orders, in the DFT code (16 atoms): 38 s on 8 vCPUs (AMD EPYC).", "PBE0-D3(BJ) relaxations and vibrations, in the DFT code (15 atoms): 48 s on 4 vCPUs (AMD EPYC).", "single points in four functionals, with PBE0's charges and bond orders, in the DFT code (15 atoms): 65 s on 4 vCPUs (AMD EPYC).", "CCSD(T) in a triple-zeta basis, and MP2 in a quadruple-zeta one, in the DFT code (31 atoms): 56 s on one H200.", "CCSD(T) in a triple-zeta basis, and MP2 in a quadruple-zeta one, in the DFT code, 2 runs (15 to 16 atoms): 133 to 532 s each on 16 vCPUs (AMD EPYC).", "PBE0-D3(BJ) single points of the two unrelaxed fragments, in the DFT code (16 atoms): 8 s on 8 vCPUs (AMD EPYC)."]}